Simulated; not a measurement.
{"formula": "Ta6Mo5Au", "space_group": "Immm", "property": "relaxed structure and formation energy", "method": {"name": "r²SCAN", "program": "our DFT code", "known_error": "On alloys and other crystals with few anions or none in our tests, it missed measured formation enthalpies by 0.05 eV per atom and volumes by 1.5% on average. Its competing phases and elements may have used any of our builds. Put on one zero, their energies agreed within 0.13 meV per atom in nine of ten, but about one magnetic run in fifty ended in another state."}, "notes": ["A learned potential took the relaxation's first steps, and DFT finished it. No distortion of lower symmetry was looked for, except any that an order of spins or orbitals brings, so the crystal may be unstable against one.", "The values with spin–orbit coupling rest on a further run, with no atom moved. All the others leave it out. In our tests on six compounds, our DFT code and VASP differed by 0.01 eV per atom on average in the coupling's effect on the formation energy.", "The hull is built from a list of measured and predicted phases of these elements, in the same method. Most of those were relaxed by a learned potential and then loosely by DFT, which in a few left the potential's cell as it was.", "In our tests the cohesive energies of 22 transition metals missed by 0.4 eV per atom on average, and a compound carries its elements' errors in proportion.", "The states at the Fermi level are averaged over about 0.1 eV.", "A label such as Ta1 counts that element's sites, in the structure's order.", "The formation energy is relative to bcc Ta, bcc Mo and fcc Au.", "Our list of phases has no other structure of this formula, so none was compared."], "structure": {"cell": {"a": 4.561, "b": 6.473, "c": 13.641}, "sites": [["Ta", "4g", 0, 0.2352, 0], ["Ta", "8l", 0, 0.2566, 0.3292], ["Mo", "2b", 0, 0.5, 0.5], ["Mo", "4i", 0, 0, 0.1677], ["Mo", "4j", 0.5, 0, 0.338], ["Au", "2c", 0.5, 0.5, 0]], "relaxed_in": "r²SCAN", "before_relaxation": {"source": "a calculated one from the Alexandria database", "space_group": "Immm", "cell": {"a": 4.579, "b": 6.506, "c": 13.72}, "sites": [["Ta", "4g", 0, 0.2348, 0], ["Ta", "8l", 0, 0.2566, 0.3294], ["Mo", "2b", 0, 0.5, 0.5], ["Mo", "4i", 0, 0, 0.1678], ["Mo", "4j", 0.5, 0, 0.3379], ["Au", "2c", 0.5, 0.5, 0]]}}, "values": {"formation_energy_eV_per_atom": -0.178, "energy_above_hull_meV_per_atom": 16, "cohesive_energy_eV_per_atom": 6.79, "band_gap_eV": 0.0, "states_at_fermi_level_per_eV_per_atom": 0.49, "unenhanced_sommerfeld_coefficient_mJ_per_K2_per_mol_of_atoms": 1.16, "density_g_per_cm3": 14.53, "volume_Å3_per_atom": 16.78, "magnetic_order": "none", "formation_energy_with_spin_orbit_eV_per_atom": -0.194, "band_gap_with_spin_orbit_eV": 0.0, "states_at_fermi_level_with_spin_orbit_per_eV_per_atom": 0.48, "dimensions_of_bonding": 3, "is_polar": false, "nearest_neighbours_Å": {"Ta–Mo": 2.74, "Ta–Au": 2.85}, "neighbours": {"Ta1": "6 Mo (2 at 2.74, 2 at 2.75 and 2 at 2.80 Å), 2 Au at 2.85 Å and 6 Ta (1 at 3.05, 4 at 3.26 and 1 at 3.43 Å)", "Ta2": "7 Mo at 2.76 to 2.82 Å, 1 Au at 2.86 Å and 6 Ta at 3.14 to 3.32 Å", "Mo1": "8 Ta (4 at 2.74 and 4 at 2.81 Å), 4 Mo at 3.23 Å and 2 Au at 3.24 Å", "Mo2": "8 Ta (2 at 2.75, 2 at 2.76 and 4 at 2.77 Å) and 6 Mo (2 at 3.23, 2 at 3.24 and 2 at 3.26 Å)", "Mo3": "8 Ta (2 at 2.77, 2 at 2.80 and 4 at 2.82 Å), 2 Au at 3.18 Å and 4 Mo (2 at 3.24 and 2 at 3.26 Å)", "Au": "8 Ta (4 at 2.85 and 4 at 2.86 Å) and 6 Mo (4 at 3.18 and 2 at 3.24 Å)"}, "lowest_mixture_of_other_formulas": [{"formula": "TaMo", "space_group": "Pm-3m", "share_of_atoms": 0.583, "formation_energy_eV_per_atom": -0.199, "structure_is_from": "OQMD"}, {"formula": "Ta3Au2", "space_group": "I4/mmm", "share_of_atoms": 0.208, "formation_energy_eV_per_atom": -0.172, "structure_is_by_analogy": true}, {"formula": "Ta2Mo3", "space_group": "I4/mmm", "share_of_atoms": 0.208, "formation_energy_eV_per_atom": -0.199, "structure_is_from": "Alexandria"}], "energy_above_that_mixture_meV_per_atom": 16}, "notes_on_the_results": {"notes": ["No lower state came from starting with parallel or opposed spins."]}, "run_times": {"relaxation_and_ground_state": ["The learned potential PET-MAD, first guess at the structure, which DFT may not use (12 atoms): 14 s on 4 vCPUs (AMD EPYC).", "Our DFT code, r²SCAN single point, 10 runs (12 atoms): from 12 s (160 k-points, light settings) to 46 s (160 k-points, spin-polarised, light settings) on 4 vCPUs (AMD EPYC), summing to 4.3 min.", "Our DFT code, r²SCAN single point (12 atoms, 480 k-points): 11 s on 16 vCPUs (AMD EPYC).", "Our DFT code, r²SCAN relaxation, 2 runs (12 atoms): 10 s (192 k-points, 5 steps) and 18 s (480 k-points, 4 steps) on 16 vCPUs (AMD EPYC).", "Our DFT code, r²SCAN single point with band energies (12 atoms, 240 k-points, bands at 193 k-points): 16 s on 16 vCPUs (AMD EPYC).", "Our DFT code, r²SCAN single point with density of states (12 atoms, 135 k-points, 1,080-point k-mesh for the density of states): 17 s on 16 vCPUs (AMD EPYC).", "Our DFT code, r²SCAN+SOC single point with density of states (12 atoms, 135 k-points, 1,080-point k-mesh for the density of states): 40 s on 16 vCPUs (AMD EPYC).", "Together these used 48 vCPU-minutes."]}}